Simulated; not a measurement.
{"formula": "BaInP", "space_group": "P3m1", "property": "relaxed structure and formation energy", "method": {"name": "r²SCAN+rVV10", "program": "dft"}, "notes": ["A learned potential took the relaxation's first steps, and DFT finished it. No distortion of lower symmetry was looked for, except any that an order of spins or orbitals brings, so the crystal may be unstable against one.", "The hull is built from a list of measured and predicted phases of these elements, in the same method. Most of those were relaxed by a learned potential and then loosely by DFT, which in a few left the potential's cell as it was.", "The formation energy is relative to bcc Ba, fcc In and black P (measured enthalpies usually start from red P or else from white P, which lies higher)."], "caution": "Some of these results are doubtful; see the notes after them.", "structure": {"cell": {"a": 4.318, "c": 5.737}, "sites": [["Ba", "1a", 0, 0, 0], ["In", "1b", "1/3", "2/3", 0.4572], ["P", "1c", "2/3", "1/3", 0.6642]], "relaxed_in": "r²SCAN+rVV10", "before_relaxation": {"source": "a calculated one from the Alexandria database", "space_group": "P3m1", "cell": {"a": 4.377, "c": 5.806}, "sites": [["Ba", "1a", 0, 0, 0], ["In", "1b", "1/3", "2/3", 0.4624], ["P", "1c", "2/3", "1/3", 0.6721]]}}, "values": {"formation_energy_eV_per_atom": -0.841, "energy_above_hull_meV_per_atom": 126, "cohesive_energy_eV_per_atom": 3.65, "band_gap_eV": 0.6, "gap_is_direct": false, "least_direct_gap_eV": 0.75, "density_g_per_cm3": 5.07, "volume_Å3_per_atom": 30.89, "magnetic_order": "none", "dimensions_of_bonding": 3, "is_polar": true, "nearest_neighbours_Å": {"In–P": 2.76, "Ba–P": 3.15}, "neighbours": {"Ba": "3 P at 3.15 Å [BaP₃, with angles of 87°]", "In": "3 P at 2.76 Å [InP₃ trigonal pyramid]", "P": "3 In at 2.76 Å and 3 Ba at 3.15 Å [PIn₃Ba₃ octahedron, angles 85 to 103°]"}, "shortest_distances_of_other_pairs_Å": {"Ba–In": 3.62}, "lowest_mixture_of_other_formulas": [{"formula": "Ba3In2P4", "space_group": "C2/c", "share_of_atoms": 0.429, "formation_energy_eV_per_atom": -1.027, "structure_is_from": "the Materials Project"}, {"formula": "Ba3InP3", "space_group": "Pnma", "share_of_atoms": 0.333, "formation_energy_eV_per_atom": -1.162, "structure_is_by_analogy": true}, {"formula": "BaIn4", "space_group": "I4/mmm", "share_of_atoms": 0.238, "formation_energy_eV_per_atom": -0.516, "structure_is_from": "the Materials Project"}], "energy_above_that_mixture_meV_per_atom": 109}, "notes_on_the_results": {"notes": ["With a gap as narrow as this crystal's, r²SCAN+rVV10 can put the wrong valley lowest, as it does in Ge.", "Through its 3 P, Ba shares edges with 3 In, and corners with 6 Ba (Ba–P–Ba 87°) and 3 In. Through its 3 P, In shares edges with 3 Ba, and corners with 3 Ba and 6 In (In–P–In 103°).", "The strongest bonds, judged by their lengths, form a three-dimensional network only if contacts that aren't among the listed neighbours are counted too, of which the shortest is Ba–In at 3.62 Å.", "The crystal lies 126 meV per atom above another structure of this formula, one from Alexandria in space group Pnma. That structure has a formation energy of −0.967 eV per atom and 29.9 Å³ per atom, and is listed with 12 atoms in its primitive cell. On its own mesh of k-points, that structure's gap is zero in r²SCAN+rVV10.", "No moments survive from a start with parallel spins.", "The band gap is indirect, from A to M. The least direct gap lies at A.", "At its size, the gap in r²SCAN+rVV10 is typically 20 to 40% too narrow, by our tests, and can be under half the real one."], "on_the_method": {"known_error": "On compounds with a large volume per atom in our tests, it missed measured formation enthalpies by 0.06 eV per atom and volumes by 1.7% on average. Its competing phases and elements may have used any of our builds. Put on one zero, their energies agreed within 0.13 meV per atom in nine of ten, but about one magnetic run in fifty ended in another state."}}, "run_times": {"relaxation_and_ground_state": ["The learned potential PET-MAD, first guess at the structure, which DFT may not use (3 atoms): 12 s on 4 vCPUs (Intel Xeon).", "r²SCAN+rVV10 single point, 2 runs (3 atoms): 8 s (108 k-points, spin-polarised) and 13 s (525 k-points) on 4 vCPUs (Intel Xeon).", "r²SCAN+rVV10 relaxation (3 atoms, 240 k-points, 7 steps): 16 s on 4 vCPUs (Intel Xeon).", "r²SCAN+rVV10 single point with band energies, 3 runs (3 atoms, 288 k-points): from 8 s (bands at 21 k-points) to 21 s (bands at 172 k-points) on 4 vCPUs (Intel Xeon), summing to 38 s.", "Together these used 5.8 vCPU-minutes."]}}